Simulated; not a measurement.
{"formula": "Sn3AsP2", "space_group": "I4/mmm", "property": "optical response and colour of a metal", "method": {"name": "r²SCAN", "program": "dft", "known_error": "In our tests on 21 metals, its reflectance near 633 nm missed the measured one by 4 percentage points in the median, but by 19 to 28 in copper, TiN and AuAl₂, and in an earlier test by 38 in VN."}, "notes": ["The spectrum is that of independent particles, without local fields or spin–orbit coupling. The free electrons' damping isn't calculated, but taken as 0.1 eV. The transitions between bands are smeared by 0.1 eV, and their lifetimes, which would smooth peaks and dips, are left out.", "A reflectance is a flat surface's at normal incidence, and the colour is that of its mirror reflection in daylight. They and ε are means over polarisations. The film is free-standing and has that mean ε, and the sunlight is AM1.5G. The sphere is far smaller than the wavelength, and a value for a range is a mean over photon energy.", "The lowest plasmon is taken as the first energy at which ε₁ rises through zero with an ε₂ under 2, or under 5 if that zero is sharp. The strongest peak of energy loss can lie far higher. Over 8 eV ε₁ often grazes zero, so the plasmon can be many eV wide, and another zero could have counted. Its energy hasn't been tested against measurement."], "values": {"unscreened_plasma_energy_of_free_electrons_eV": 8.64, "least_unscreened_plasma_energy_over_polarisations_eV": 8.43, "polarisation_of_plasmon_and_onset": "none, as they are those of the mean ε", "lowest_plasmon_eV": 16.28, "interband_onset_eV": null, "reflectance_percent": {"450 nm": 71, "550 nm": 70, "633 nm": 64, "650 nm": 63}, "permittivity_at_633_nm": {"ε1": 7.4, "ε2": 47}, "interband_ε2": {"0.5 eV": 4.1, "0.75 eV": 1.8, "1 eV": 1.5, "1.25 eV": 1.7, "1.5 eV": 4.5, "2 eV": 47, "3 eV": 20, "5 eV": 3.3}, "colour_CIELAB": {"L*": 87, "a*": -3, "b*": -1, "C*": 3}, "sunlight_absorbed_by_an_opaque_piece_percent": 28, "daylight_through_a_10_nm_film_percent": 8, "width_of_hyperbolic_range_eV": 0.0, "absorption_of_a_small_sphere_in_water_um2_per_um3": {"400 to 700 nm": 7.4, "700 to 1350 nm": 5.8}, "mean_interband_ε2_from_800_to_2500_nm": 2.3}, "structure": {"cell": {"a": 3.97, "c": 16.899}, "sites": [["Sn", "2a", 0, 0, 0], ["Sn", "4e", 0, 0, 0.3296], ["As", "2b", 0, 0, 0.5], ["P", "4e", 0, 0, 0.167]], "relaxed_in": "r²SCAN", "starting_structure": "a calculated one from the Alexandria database"}, "ground_state": {"method": "r²SCAN", "program": "dft", "energy_above_hull_meV_per_atom": 55, "magnetic_order": "none"}, "notes_on_the_results": {"notes": ["The free electrons' plasma energy is 8.64 eV (8.7 across c and 8.4 along c). The mean ε₁ first rises through zero at 1.47 eV, but with an ε₂ of 6.2 that is too damped to count as a plasmon. The lowest zero that is sharp, or has little loss, is the plasmon at 16.28 eV.", "Up to 8 eV, the mean ε₂ of the transitions between bands has local peaks of 48 at 2.0 eV and 5.1 at 6.8 eV. It is already over 1 at 0.3 eV, the lowest energy that is looked at, so no onset is given. A clear window, in which it stays under 1 just above the plasmon, is looked for only where the plasmon lies under 5 eV.", "Between 0.5 and 5 eV, a small sphere of it in water absorbs with its most prominent peak at 4.99 eV, where its cross-section for each volume is 157 μm² per μm³ and ε is −3.7 + 3.3i. The sphere's plasmon needs ε₁ near −3.5 and a small ε₂."]}, "run_times": {"this_property": ["r²SCAN single point with independent-particle optics (6 atoms, 512 k-points, 74 bands, k·p interpolation between the k-points): 67 s on 4 vCPUs (AMD EPYC)."]}}